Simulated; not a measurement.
{"formula": "Pt4Cu3Al2", "space_group": "P-3m1", "property": "relaxed structure and formation energy", "method": {"name": "r²SCAN", "program": "our DFT code", "known_error": "On alloys and other crystals with few anions or none in our tests, it missed measured formation enthalpies by 0.05 eV per atom and volumes by 1.5% on average. Its competing phases and elements may have used any of our builds. Put on one zero, their energies agreed within 0.13 meV per atom in nine of ten, but about one magnetic run in fifty ended in another state."}, "notes": ["A learned potential took the relaxation's first steps, and DFT finished it. No distortion of lower symmetry was looked for, except any that an order of spins or orbitals brings, so the crystal may be unstable against one.", "The values with spin–orbit coupling rest on a further run, with no atom moved. All the others leave it out. In our tests on six compounds, our DFT code and VASP differed by 0.01 eV per atom on average in the coupling's effect on the formation energy.", "The hull is built from a list of measured and predicted phases of these elements, in the same method. Most of those were relaxed by a learned potential and then loosely by DFT, which in a few left the potential's cell as it was.", "In our tests the cohesive energies of 22 transition metals missed by 0.4 eV per atom on average, and a compound carries its elements' errors in proportion.", "The states at the Fermi level are averaged over about 0.1 eV.", "A label such as Pt1 counts that element's sites, in the structure's order.", "The formation energy is relative to fcc Pt, fcc Cu and fcc Al.", "Our list of phases has no other structure of this formula, so none was compared."], "structure": {"cell": {"a": 4.206, "c": 7.961}, "sites": [["Pt", "2c", 0, 0, 0.3245], ["Pt", "2d", "1/3", "2/3", 0.112], ["Cu", "1a", 0, 0, 0], ["Cu", "2d", "1/3", "2/3", 0.4641], ["Al", "2d", "1/3", "2/3", 0.7805]], "relaxed_in": "r²SCAN", "before_relaxation": {"source": "a calculated one from the Alexandria database", "space_group": "C2/m", "cell": {"a": 7.766, "b": 4.055, "c": 8.07, "beta": 96.94}, "sites": [["Pt", "4i", 0.0032, 0, 0.3264], ["Pt", "4i", 0.33, 0, 0.1135], ["Cu", "2a", 0, 0, 0], ["Cu", "4i", 0.3381, 0, 0.464], ["Al", "4i", 0.3334, 0, 0.7822]]}}, "values": {"formation_energy_eV_per_atom": -0.62, "energy_above_hull_meV_per_atom": 54, "cohesive_energy_eV_per_atom": 5.24, "band_gap_eV": 0.0, "states_at_fermi_level_per_eV_per_atom": 0.2, "unenhanced_sommerfeld_coefficient_mJ_per_K2_per_mol_of_atoms": 0.48, "density_g_per_cm3": 13.96, "volume_Å3_per_atom": 13.55, "magnetic_order": "none", "formation_energy_with_spin_orbit_eV_per_atom": -0.594, "band_gap_with_spin_orbit_eV": 0.0, "states_at_fermi_level_with_spin_orbit_per_eV_per_atom": 0.21, "dimensions_of_bonding": 3, "is_polar": false, "nearest_neighbours_Å": {"Cu–Cu": 2.49, "Cu–Al": 2.52, "Pt–Al": 2.57, "Pt–Cu": 2.58}, "neighbours": {"Pt1": "3 Al at 2.57 Å, 7 Cu (1 at 2.58, 3 at 2.67 and 3 at 2.95 Å) and 4 Pt (1 at 2.79 and 3 at 2.96 Å)", "Pt2": "4 Al (3 at 2.57 and 1 at 2.64 Å), 4 Cu (3 at 2.59 and 1 at 2.80 Å) and 6 Pt (3 at 2.96 and 3 at 3.01 Å)", "Cu1": "8 Pt (2 at 2.58 and 6 at 2.59 Å) and 6 Al at 2.99 Å", "Cu2": "3 Cu at 2.49 Å, 1 Al at 2.52 Å and 7 Pt (3 at 2.67, 1 at 2.80 and 3 at 2.95 Å)", "Al": "4 Cu (1 at 2.52 and 3 at 2.99 Å) and 7 Pt (6 at 2.57 and 1 at 2.64 Å)"}, "lowest_mixture_of_other_formulas": [{"formula": "Pt2CuAl", "space_group": "I4/mmm", "share_of_atoms": 0.889, "formation_energy_eV_per_atom": -0.758, "structure_is_from": "Alexandria"}, {"formula": "Cu", "share_of_atoms": 0.111}], "energy_above_that_mixture_meV_per_atom": 54}, "notes_on_the_results": {"notes": ["The crystal's relaxation began in space group C2/m with 9 atoms in the primitive cell, and ended within 0.03 Å of the higher symmetry of space group P-3m1.", "No lower state came from starting with parallel spins."]}, "run_times": {"relaxation_and_ground_state": ["The learned potential PET-MAD, first guess at the structure, which DFT may not use (9 atoms): 8 s on 4 vCPUs (Intel Xeon).", "Our DFT code, r²SCAN single point, 2 runs (9 atoms): 11 s (288 k-points, light settings) and 16 s (72 k-points, spin-polarised) on 4 vCPUs (AMD EPYC).", "Our DFT code, r²SCAN single point, 2 runs (9 atoms, 288 k-points, spin-polarised, light settings): 8 to 12 s each on 16 vCPUs (AMD EPYC).", "Our DFT code, r²SCAN relaxation, 3 runs (9 atoms): from 10 s (324 k-points, 6 steps) to 20 s (300 k-points, 12 steps) on 16 vCPUs (AMD EPYC), summing to 46 s.", "Our DFT code, r²SCAN single point with band energies (9 atoms, 360 k-points, bands at 464 k-points): 15 s on 16 vCPUs (AMD EPYC).", "Our DFT code, r²SCAN single point with density of states (9 atoms, 147 k-points, 1,176-point k-mesh for the density of states): 10 s on 16 vCPUs (AMD EPYC).", "Our DFT code, r²SCAN+SOC single point with density of states (9 atoms, 147 k-points, 1,176-point k-mesh for the density of states): 29 s on 16 vCPUs (AMD EPYC).", "Together these used 34 vCPU-minutes."]}}